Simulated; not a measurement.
{"formula": "Ag4Au3Zn4", "space_group": "Imm2", "property": "optical response and colour of a metal", "method": {"name": "r²SCAN", "program": "dft", "known_error": "In our tests on 21 metals, its reflectance near 633 nm missed the measured one by 4 percentage points in the median, but by 19 to 28 in copper, TiN and AuAl₂, and in an earlier test by 38 in VN."}, "notes": ["The spectrum is that of independent particles, without local fields or spin–orbit coupling. The free electrons' damping isn't calculated, but taken as 0.1 eV. The transitions between bands are smeared by 0.1 eV, and their lifetimes, which would smooth peaks and dips, are left out.", "A reflectance is a flat surface's at normal incidence, and the colour is that of its mirror reflection in daylight. They and ε are means over polarisations. The film is free-standing and has that mean ε, and the sunlight is AM1.5G. The sphere is far smaller than the wavelength, and a value for a range is a mean over photon energy.", "r²SCAN puts the filled d bands of Ag and Au too high, so any transitions from them begin too low, in a true metal by some tenths of an eV.", "The lowest plasmon is taken as the first energy at which ε₁ rises through zero with an ε₂ under 2, or under 5 if that zero is sharp."], "values": {"unscreened_plasma_energy_of_free_electrons_eV": 7.21, "least_unscreened_plasma_energy_over_polarisations_eV": 6.38, "polarisation_of_plasmon_and_onset": "along b", "lowest_plasmon_eV": null, "interband_onset_eV": null, "reflectance_percent": {"450 nm": 72, "550 nm": 78, "633 nm": 80, "650 nm": 81}, "permittivity_at_633_nm": {"ε1": -19, "ε2": 13}, "interband_ε2": {"0.5 eV": 99, "0.75 eV": 51, "1 eV": 21, "1.25 eV": 16, "1.5 eV": 16, "2 eV": 12, "3 eV": 5.6, "5 eV": 3.8}, "plasmonic_quality_−ε1/ε2_at_633_nm": 1.5, "colour_CIELAB": {"L*": 91, "a*": -1, "b*": 5, "C*": 5}, "sunlight_absorbed_by_an_opaque_piece_percent": 20, "daylight_through_a_10_nm_film_percent": 29, "width_of_hyperbolic_range_eV": 0.0, "absorption_of_a_small_sphere_in_water_um2_per_um3": {"400 to 700 nm": 20, "700 to 1350 nm": 2.5}, "mean_interband_ε2_from_800_to_2500_nm": 34}, "structure": {"cell": {"a": 2.92, "b": 4.377, "c": 28.105}, "sites": [["Ag", "2a", 0, 0, 0], ["Ag", "2a", 0, 0, 0.1826], ["Ag", "2b", 0, 0.5, 0.309], ["Ag", "2b", 0, 0.5, 0.8627], ["Au", "2a", 0, 0, 0.4523], ["Au", "2a", 0, 0, 0.7174], ["Au", "2b", 0, 0.5, 0.5937], ["Zn", "2a", 0, 0, 0.5426], ["Zn", "2b", 0, 0.5, 0.1269], ["Zn", "2b", 0, 0.5, 0.4033], ["Zn", "2b", 0, 0.5, 0.7696]], "relaxed_in": "r²SCAN", "starting_structure": "a calculated one from the Alexandria database"}, "ground_state": {"method": "r²SCAN", "program": "dft", "energy_above_hull_meV_per_atom": 41, "magnetic_order": "none"}, "notes_on_the_results": {"notes": ["The free electrons' plasma energy is 7.21 eV (6.9 along a, 8.2 along b and 6.4 along c). The plasmon is given for light polarised along b, where the crystal conducts best. That polarisation's ε₁ first rises through zero at 7.17 eV, but with an ε₂ of 2.7 that is too damped to count as a plasmon. With such a loss a zero counts only if its width is under a fifth of its energy, and this one's width is more than that energy. That polarisation has no plasmon up to 23 eV.", "For light polarised along b, the ε₂ of the transitions between bands is already over 1 at 0.3 eV, the lowest energy that is looked at, so no onset is given.", "At 633 nm, by axis, ε is −17 + 21i along a, −19 + 8.8i along b and −22 + 10i along c. Depending on the polarisation, it reflects 73% along a, 84% along b and 84% along c, a contrast of 11 points.", "The absorption of a small sphere of it in water has no strong, clear peak between 0.5 and 5 eV, but rises to 111 μm² per μm³ by 5 eV. The sphere's plasmon needs ε₁ near −3.5 and a small ε₂.", "From 6.91 eV to 7.17 eV, ε₁ is negative for one polarisation and positive for another. But to count as hyperbolic it has to be larger in size than ε₂ in both, and no such range is 0.05 eV wide. Within that stretch it comes nearest at 6.99 eV, where ε is −0.07 + 2.7i along a, −0.07 + 2.7i along b and 0.08 + 2.7i along c."]}, "run_times": {"this_property": ["r²SCAN single point with independent-particle optics (11 atoms, 384 k-points, 192-point k-mesh for the optics, 148 bands, k·p interpolation between the k-points): 5.4 min on 4 vCPUs (Intel Xeon)."]}}